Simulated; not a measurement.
{"formula": "V2OF4", "space_group": "C2/c", "property": "phonon spectrum", "method": {"name": "harmonic phonons by finite displacements in r²SCAN+U", "program": "The DFT code for the forces and phonopy 4.13 for the interpolation, with our own scripts for the force constants and sums", "known_error": "In our tests of r²SCAN on magnetic insulators, mostly with a U, the highest optical frequency at Γ, without any longitudinal shift, was typically 1% from the measured one and at worst 35% (17 crystals), and the entropy, which lacks the spins' part, up to 22% too low (4)."}, "notes": ["The force constants are from frozen waves at 8 distinct wavevectors, on a superlattice that is at least 9 Å across.", "Its magnetic state has less symmetry than its space group, as has any distortion that comes with it, which can split modes, and where it makes two kinds of one named point, the softer is listed.", "The LO–TO splitting is from Born charges and ε∞ found by perturbation theory with PBEsol+U, on the crystal as relaxed in PBEsol+U, with a U of 2.4 eV on V, so the longitudinal modes and the highest frequency are less sure than the rest.", "The optical frequencies at Γ are without the shift of the longitudinal modes.", "On a superlattice under 10 Å across the displacements may be off by 5% or more, since it has few of the long waves on which they rest.", "The sums over the modes are given whether or not the crystal survives to each temperature, and leave out anharmonicity, thermal expansion and the spins' part.", "An instability between the calculated wavevectors could be missed, as could a weak one to a uniform strain.", "The Debye temperature is that of a Debye spectrum with the same mean frequency, and can lie far from the usual one, which rests on the sound waves.", "The dispersion's lines are in the reciprocal axes of the conventional cell, and run from Γ up to the wave that doubles the primitive cell. A point with * is interpolated, which is least sure for the lowest branches, and can make a real mode imaginary. At ζ = 0 the longitudinal modes have their shift for that direction. On a superlattice under 10 Å across, a low mode with * can be off by half or more, as one was in our test of HfVGe. The moments make some equivalent directions unlike. Each line is only one of those, and its indices don't say which.", "Wavevectors q are in the reciprocal axes of the conventional cell.", "The remaining notes are on the crystal's structure and ground state.", "In our tests on five chlorides and bromides, the gap in r²SCAN with a U was up to 1.5 eV too narrow. We have tested no fluoride, whose gap may be several eV too narrow.", "r²SCAN+U can choose the wrong magnetic order, or give one to a crystal that really has none."], "values": {"has_imaginary_modes": false, "highest_frequency_cm-1": 647, "optical_frequencies_at_gamma_cm-1": [120, 140, 144, 145, 170, 178, 191, 210, 213, 228, 235, 242, 255, 262, 265, 302, 303, 310, 320, 325, 325, 330, 341, 367, 374, 379, 391, 416, 418, 436, 440, 465, 481, 486, 490, 531, 563, 581, 612], "highest_longitudinal_frequency_at_gamma_cm-1": 647, "frequencies_at_zone_boundary_cm-1": {"q = (1, 0, 0)": [58, 64, 105, 108, 149, 151, 154, 174, 176, 189, 194, 212, 217, 243, 246, 276, 285, 286, 293, 302, 305, 318, 318, 325, 335, 337, 349, 376, 386, 390, 397, 422, 440, 444, 465, 473, 492, 506, 560, 571, 587, 610], "q = (1/2, 1/2, 1/2)": [94, 105, 130, 131, 133, 136, 160, 167, 168, 184, 188, 199, 205, 206, 240, 247, 248, 273, 289, 296, 309, 316, 322, 334, 336, 343, 361, 382, 402, 403, 434, 443, 446, 450, 473, 478, 505, 514, 551, 552, 599, 600], "q = (0, 0, 1/2)": [96, 97, 119, 120, 141, 141, 152, 153, 183, 183, 203, 204, 227, 227, 251, 252, 267, 267, 292, 293, 319, 320, 338, 339, 344, 345, 345, 346, 385, 385, 413, 415, 446, 447, 462, 462, 506, 507, 596, 597, 608, 609], "q = (1/2, 1/2, 0)": [102, 117, 128, 132, 138, 146, 166, 170, 172, 179, 188, 196, 223, 235, 246, 256, 267, 283, 296, 301, 310, 312, 334, 335, 340, 352, 354, 366, 377, 394, 395, 418, 434, 446, 462, 483, 495, 509, 523, 589, 615, 617], "q = (1, 0, 1/2)": [123, 123, 131, 131, 142, 142, 169, 169, 187, 187, 190, 190, 231, 231, 259, 259, 270, 270, 299, 299, 308, 309, 326, 326, 342, 343, 358, 358, 372, 376, 398, 398, 437, 438, 468, 468, 500, 500, 575, 576, 608, 608]}, "dispersion_cm-1": {"(ζ, 0, 0)": {"ζ = 0": [0, 0, 0, 120, 140, 144, 145, 170, 178, 194, 210, 220, 228, 235, 242, 255, 262, 265, 303, 303, 310, 320, 325, 325, 338, 341, 374, 379, 391, 415, 418, 436, 440, 458, 465, 481, 486, 490, 531, 563, 586, 612], "ζ = 1/2*": [37, 37, 96, 120, 128, 143, 149, 170, 183, 191, 200, 214, 220, 240, 243, 270, 271, 278, 296, 308, 310, 316, 318, 322, 334, 345, 358, 376, 391, 404, 418, 422, 441, 443, 464, 477, 489, 503, 546, 567, 586, 611], "ζ = 1": [58, 64, 105, 108, 149, 151, 154, 174, 176, 189, 194, 212, 217, 243, 246, 276, 285, 286, 293, 302, 305, 318, 318, 325, 335, 337, 349, 376, 386, 390, 397, 422, 440, 444, 465, 473, 492, 506, 560, 571, 587, 610]}, "(0, ζ, 0)": {"ζ = 0": [0, 0, 0, 120, 140, 144, 145, 170, 178, 191, 210, 213, 233, 235, 242, 256, 262, 265, 302, 303, 310, 320, 325, 325, 330, 341, 367, 374, 379, 393, 416, 436, 440, 463, 465, 486, 490, 502, 531, 581, 612, 647], "ζ = 1/2*": [89, 125, 126, 133, 142, 142, 156, 167, 173, 177, 194, 212, 220, 226, 241, 261, 264, 287, 299, 307, 308, 314, 334, 336, 340, 350, 351, 364, 385, 386, 400, 415, 434, 447, 462, 483, 492, 510, 522, 590, 614, 622], "ζ = 1": [58, 64, 105, 108, 149, 151, 154, 174, 176, 189, 194, 212, 217, 243, 246, 276, 285, 286, 293, 302, 305, 318, 318, 325, 335, 337, 349, 376, 386, 390, 397, 422, 440, 444, 465, 473, 492, 506, 560, 571, 587, 610]}, "(0, 0, ζ)": {"ζ = 0": [0, 0, 0, 120, 140, 144, 145, 170, 178, 191, 210, 213, 228, 235, 242, 255, 262, 265, 303, 310, 314, 320, 325, 325, 332, 341, 369, 374, 379, 391, 418, 429, 436, 440, 465, 481, 490, 531, 563, 581, 612, 624], "ζ = 1/4*": [51, 68, 89, 131, 131, 148, 150, 170, 174, 182, 203, 209, 220, 233, 247, 261, 261, 269, 301, 303, 314, 321, 327, 331, 333, 343, 355, 369, 387, 390, 402, 416, 447, 452, 458, 478, 491, 522, 575, 591, 612, 618], "ζ = 1/2": [96, 97, 119, 120, 141, 141, 152, 153, 183, 183, 203, 204, 227, 227, 251, 252, 267, 267, 292, 293, 319, 320, 338, 339, 344, 345, 345, 346, 385, 385, 413, 415, 446, 447, 462, 462, 506, 507, 596, 597, 608, 609]}}, "density_of_states": {"bin_width_cm-1": 40, "percent_of_modes": [0, 1, 4, 10, 11, 6, 9, 10, 12, 7, 6, 8, 5, 2, 4, 4, 0]}, "mean_frequency_cm-1": 318, "mean_frequency_by_element_cm-1": {"V": 304, "O": 390, "F": 307}, "debye_temperature_of_the_mean_frequency_K": 610, "widest_gap_cm-1": 0, "zero_point_energy_meV_per_atom": 59.1, "vibrational_free_energy_meV_per_atom": {"50 K": 59, "100 K": 58, "200 K": 49, "298 K": 32, "600 K": -56, "1000 K": -231}, "vibrational_entropy_J_per_K_mol_atoms": {"50 K": 0.9, "100 K": 4.2, "200 K": 12.6, "298 K": 19.9, "600 K": 35.4, "1000 K": 47.7}, "isochoric_heat_capacity_J_per_K_mol_atoms": {"50 K": 2.3, "100 K": 8.0, "200 K": 16.4, "298 K": 20.2, "600 K": 23.6, "1000 K": 24.4}, "isochoric_specific_heat_at_298_K_J_per_g_K": 0.728, "mean_on_site_force_constant_N_per_m": {"V": 345, "O": 166, "F": 125}, "rms_displacement_along_one_axis_at_298_K_Å": {"V": 0.073, "O": 0.091, "F": 0.098}, "rms_displacement_along_one_axis_at_0_K_Å": {"V": 0.039, "O": 0.059, "F": 0.06}, "rms_displacement_by_axis_at_298_K_Å": {"V": {"a": 0.073, "b": 0.075, "c": 0.071}, "O": {"a": 0.078, "b": 0.095, "c": 0.098}, "F": {"a": 0.105, "b": 0.097, "c": 0.093}}}, "structure": {"cell": {"a": 12.613, "b": 4.823, "c": 5.559, "beta": 104.22}, "sites": [["V", "8f", 0.136, 0.2429, 0.281], ["O", "4e", 0, 0.1367, 0.25], ["F", "8f", 0.1136, 0.4162, 0.9532], ["F", "8f", 0.2022, 0.0826, 0.631]], "relaxed_in": "r²SCAN+U (U = 1 eV on V)", "starting_structure": "a calculated one from the Alexandria database"}, "ground_state": {"method": "r²SCAN+U", "program": "dft", "energy_above_hull_meV_per_atom": 68, "magnetic_order": "antiferromagnetic"}, "notes_on_the_results": {"notes": ["The zone's boundary is listed only where a wave doubles the cell. The softest mode there has 55% of its kinetic energy on V and 45% on F, and moves the atoms mostly along c.", "The spectrum has no gap wider than 6 cm⁻¹.", "The forces are those of its calculated antiferromagnetic order at 0 K."]}, "run_times": {"this_property": ["r²SCAN+U single point, 190 runs (spin-polarised): from 25 s (28 atoms, 96 k-points) to 4.3 min (56 atoms, 48 k-points) on 16 vCPUs, summing to 5.7 h.", "PBEsol+U single point, 3 runs (28 atoms, spin-polarised): from 20 s (140 k-points) to 26 s (32 k-points) on 16 vCPUs (Intel Xeon), summing to 67 s.", "PBEsol+U search for the lowest filling of the orbitals (28 atoms, 12 k-points, spin-polarised, light settings): 93 s on 4 vCPUs (Intel Xeon).", "PBEsol+U relaxation (28 atoms, 32 k-points, spin-polarised, 6 steps): 29 s on 16 vCPUs (Intel Xeon).", "PBEsol+U single point with band energies, 2 runs (28 atoms, 140 k-points, spin-polarised): 31 s (bands at 141 k-points) and 45 s (bands at 39 k-points) on 16 vCPUs.", "PBEsol+U DFPT permittivity and Born charges with their ground state (28 atoms, 72 k-points, further k-points of its own for the field's response, spin-polarised): 2.6 min on 16 vCPUs (AMD EPYC).", "phonopy, phonon spectrum and thermal properties from given force constants (14 atoms): 6 s on 4 vCPUs (AMD EPYC).", "phonopy, phonon density of states from given force constants (14 atoms): 3 s on 4 vCPUs (AMD EPYC).", "phonopy, phonon dispersion from given force constants (14 atoms): 1 s on 4 vCPUs (AMD EPYC).", "Together these used 92 vCPU-hours."]}}